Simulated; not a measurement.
{"formula": "Ba5RhIn", "space_group": "C2/c", "property": "magnetic moments under pressure", "method": {"name": "r²SCAN, from cells of slightly less and more volume with the shape and atoms relaxed, at 0 K", "program": "dft", "known_error": "In our tests of r²SCAN on three strongly magnetic metals, the net moment's fall with pressure was within 12% of the measured one in two of them, but three times too small in YFe₂, and in 29 crystals whose d ln m/d ln V was 1 or more, another meta-GGA found no magnetic order in half, and typically differed by a factor of two in the rest."}, "notes": ["The remaining notes are on the crystal's structure and ground state.", "r²SCAN can give a metal moments that are too large, or that the real one lacks, and can choose the wrong order."], "caution": "Some of these results are doubtful; see the notes after them.", "structure": {"cell": {"a": 9.674, "b": 13.447, "c": 10.798, "beta": 105.95}, "sites": [["Ba", "4e", 0, 0.1002, 0.25], ["Ba", "8f", 0.1283, 0.1908, 0.6177], ["Ba", "8f", 0.1831, 0.4299, 0.9687], ["Rh", "4a", 0, 0, 0], ["In", "4e", 0, 0.3722, 0.25]], "relaxed_in": "r²SCAN", "starting_structure": "a calculated one from the Alexandria database"}, "values": {"log_moment_slope_with_log_volume": -0.07, "hydrostatic_bulk_modulus_GPa": 13.6}, "ground_state": {"method": "r²SCAN", "program": "dft", "energy_above_hull_meV_per_atom": 51, "magnetic_order": "antiferromagnetic"}, "notes_on_the_results": {"notes": ["With 2% less and more volume (steps of 0.02 in ln V), and the shape and atoms relaxed, in the same magnetic order, the pressure changes by +0.28 and −0.26 GPa, which is a bulk modulus of 13.6 GPa. Each 1% of volume changes a by 0.28%, b by 0.44% and c by 0.33%, and the angles too.", "The integral of the spin density's size, which is 0.28 μB per atom, changes by +0.11% when squeezed and by −0.19% when stretched, so d ln m/d ln V is −0.07.", "In this method a strain lowers the structure's energy, so it is mechanically unstable, and these results are for it with its symmetry kept."]}, "run_times": {"this_property": ["r²SCAN relaxation in a fixed cell, 7 runs (28 atoms, 72 k-points, spin-polarised): from 2.3 min (1 step) to 6.8 min (4 steps) on 16 vCPUs (Intel Xeon), summing to 32 min."]}}